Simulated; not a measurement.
{"formula": "AuSn4", "space_group": "Ccce", "property": "relaxed structure and ground state", "method": {"name": "revPBE+D3", "program": "dft", "in_general": "The crystal is relaxed with density functional theory in a plane-wave PAW code, using revPBE+D3, with spin. That is revPBE, a GGA functional, with the D3(BJ) correction for dispersion forces. DFT starts from a learned potential's guess (PET-MAD or PET-OMat) where that lies near the starting structure, and from the starting structure too where the guess goes far. A few collinear magnetic orders are tried wherever a moment survives, and the relaxation keeps the starting symmetry unless such an order lowers it. All this is at 0 K, for perfectly ordered crystals, without zero-point energy, spin–orbit coupling or a Hubbard U."}, "structure": {"origin_choice": 2, "cell": {"a": 6.51, "b": 11.728, "c": 6.468}, "sites": [["Au", "4a", 0, 0.25, 0.25], ["Sn", "16i", 0.1614, 0.1176, 0.5834]], "relaxed_in": "revPBE+D3", "starting_structure": "a calculated one from the Materials Project", "before_relaxation": {"space_group": "Ccce", "origin_choice": 2, "cell": {"a": 6.494, "b": 11.966, "c": 6.567}, "sites": [["Au", "4a", 0, 0.25, 0.25], ["Sn", "16i", 0.1645, 0.119, 0.5827]]}}, "values": {"volume_Å3_per_atom": 24.69, "density_g_per_cm3": 9.04, "formation_energy_eV_per_atom": -0.073, "band_gap_eV": 0.0, "magnetic_order": "none"}, "measured": ["Measured at an unlisted temperature, in space group Aea2: a = 6.512 Å, b = 6.516 Å and c = 11.707 Å (Journal of the Less Common Metals, 1984; COD 1510307). The relaxed volume is 0.6% smaller. The relaxed crystal is more symmetric than the measured one: its cell's shape differs by strains of up to 0.5%, and its atoms are displaced by up to 0.09 Å."], "notes_on_the_results": {"notes": ["Relaxed AuSn₄: space group Ccce, 10 atoms in the primitive cell, 24.69 Å³ per atom, 9.04 g/cm³", "Neighbours: Au has 8 Sn (4 at 2.86 and 4 at 2.90 Å) [square antiprism]. Sn has 2 Au at 2.86 and 2.90 Å and 8 Sn (2 at 2.99 to 3.01 and 6 at 3.43 to 3.63 Å).", "Formation energy: −0.073 eV per atom, from fcc Au (space group Fm-3m) and white Sn (space group I4_1/amd; revPBE+D3 puts this form 96 meV per atom lower than grey Sn).", "Magnetism: no moments survive from a start with parallel spins.", "Band gap (revPBE+D3): none, so it is a metal. The density of states at the Fermi level, averaged over about 0.1 eV, is 0.44 per eV per atom."]}, "run_times": {"this_calculation": ["The learned potential PET-MAD, first guess at the structure, which DFT may not use (10 atoms): 12 s on 4 vCPUs (AMD EPYC).", "revPBE+D3 single point, 4 runs (10 atoms): from 5 s (128 k-points, light settings) to 18 s (36 k-points, spin-polarised) on 4 vCPUs (Intel Xeon), summing to 46 s.", "revPBE+D3 relaxation (10 atoms, 144 k-points, 6 steps): 39 s on 4 vCPUs (Intel Xeon).", "revPBE+D3 relaxation (10 atoms, 448 k-points, 4 steps): 11 s on 16 vCPUs (AMD EPYC).", "revPBE+D3 single point with band energies (10 atoms, 200 k-points, bands at 166 k-points): 10 s on 16 vCPUs (AMD EPYC).", "s-dftd3, D3 dispersion energies at several volumes (10 atoms): 1 s on 4 vCPUs (AMD EPYC).", "Together these used 12 vCPU-minutes."]}}